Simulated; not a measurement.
{"series": "La on In's site in different crystals, at a charge of 0, as a scatterer of heat", "what_changes": "the host, in order of its own conductivity", "about": "These values are gathered from the members' own records, and the series may have further members that aren't given here. A pair of members is compared in the methods that have both. The methods disagree on it if two put it in opposite orders, each by more than any stated margin, and it's otherwise too close to tell if one is within that margin. Signs are counted likewise. A percentage is null where the mean size is within the margin. Agreement between methods doesn't show that they're right.", "quantities": [{"quantity": "the thermal resistivity that 1e20 defects per cm³ add at 300 K, in m K/kW", "methods_and_checks": ["Each value is from VASP's force constants in that method, our T-matrix for one defect, and phono3py's Boltzmann equation, with our own sum over the three lowest branches. HSE06 and PBEsol take part of their force constants from r²SCAN, so the three aren't independent. Scattering by free carriers is left out, and for dopants that give them the measured added resistivity is typically four times r²SCAN's. For other impurities r²SCAN's is typically off by a factor of 1.6, either way. Both missed our pass mark of 1.5. Defects nearly always lower the conductivity, so the tally of signs says little here."], "members": [{"member": "In2O3", "note": "It's at 24d (0.2838, 0, 0.25).", "r²SCAN": 11.6, "HSE06": 9.68, "PBEsol": 11.0}, {"member": "ordered InGaZnO4", "r²SCAN": 5.02, "HSE06": 4.71, "PBEsol": 5.26}, {"member": "InAs", "r²SCAN": 51.2, "HSE06": 45.3, "PBEsol": 60.8}, {"member": "InP", "r²SCAN": 32.7, "HSE06": 28.7, "PBEsol": 39.3}, {"member": "InN", "r²SCAN": 6.79, "HSE06": 5.84, "PBEsol": 7.02}], "agreement": {"all methods": {"on_each_member's_sign": {"agree": 5, "disagree": 0}, "on_each_pair's_order": {"agree": 10, "disagree": 0}}, "HSE06 against r²SCAN": {"on_each_member's_sign": {"agree": 5, "disagree": 0}, "on_each_pair's_order": {"agree": 10, "disagree": 0}, "mean_difference": -2.62, "mean_absolute_difference_as_percent_of_the_mean_size": 12.2, "mean_absolute_difference_in_changes_between_members_as_percent_of_their_mean_size": 12.0}, "PBEsol against r²SCAN": {"on_each_member's_sign": {"agree": 5, "disagree": 0}, "on_each_pair's_order": {"agree": 10, "disagree": 0}, "mean_difference": 3.21, "mean_absolute_difference_as_percent_of_the_mean_size": 16.1, "mean_absolute_difference_in_changes_between_members_as_percent_of_their_mean_size": 22.6}}}, {"quantity": "the fall in the conductivity, as a mean over directions, at 300 K with 1e20 defects per cm³, in per cent", "methods_and_checks": ["Each value is from VASP's force constants in that method, our T-matrix for one defect, and phono3py's Boltzmann equation, with our own sum over the three lowest branches. HSE06 and PBEsol take part of their force constants from r²SCAN, so the three aren't independent. Scattering by free carriers is left out, and for dopants that give them the measured added resistivity is typically four times r²SCAN's. For other impurities r²SCAN's is typically off by a factor of 1.6, either way. Both missed our pass mark of 1.5. Defects nearly always lower the conductivity, so the tally of signs says little here."], "members": [{"member": "In2O3", "note": "It's at 24d (0.2838, 0, 0.25).", "r²SCAN": 13.0, "HSE06": 10.6, "PBEsol": 11.8}, {"member": "ordered InGaZnO4", "r²SCAN": 11.0, "HSE06": 10.7, "PBEsol": 10.9}, {"member": "InAs", "r²SCAN": 56.5, "HSE06": 56.3, "PBEsol": 56.7}, {"member": "InP", "r²SCAN": 67.5, "HSE06": 66.9, "PBEsol": 67.3}, {"member": "InN", "r²SCAN": 43.6, "HSE06": 42.8, "PBEsol": 43.3}], "agreement": {"margin": 1.0, "all methods": {"on_each_member's_sign": {"agree": 5, "disagree": 0}, "on_each_pair's_order": {"agree": 9, "disagree": 0, "too_close_to_tell": 1}}, "HSE06 against r²SCAN": {"on_each_member's_sign": {"agree": 5, "disagree": 0}, "on_each_pair's_order": {"agree": 9, "disagree": 0, "too_close_to_tell": 1}, "mean_difference": -0.86, "mean_absolute_difference_as_percent_of_the_mean_size": 2.2, "mean_absolute_difference_in_changes_between_members_as_percent_of_their_mean_size": 3.1}, "PBEsol against r²SCAN": {"on_each_member's_sign": {"agree": 5, "disagree": 0}, "on_each_pair's_order": {"agree": 9, "disagree": 0, "too_close_to_tell": 1}, "mean_difference": -0.32, "mean_absolute_difference_as_percent_of_the_mean_size": 1.0, "mean_absolute_difference_in_changes_between_members_as_percent_of_their_mean_size": 1.9}}}, {"quantity": "the guest's mean stiffness against being moved alone, as a change in per cent from that of the atom that it replaces", "methods_and_checks": ["Each value is from VASP's force constants in that method, our T-matrix for one defect, and phono3py's Boltzmann equation, with our own sum over the three lowest branches. HSE06 and PBEsol take part of their force constants from r²SCAN, so the three aren't independent. Scattering by free carriers is left out, and for dopants that give them the measured added resistivity is typically four times r²SCAN's. For other impurities r²SCAN's is typically off by a factor of 1.6, either way. Both missed our pass mark of 1.5."], "members": [{"member": "In2O3", "note": "It's at 24d (0.2838, 0, 0.25).", "r²SCAN": -3.0, "HSE06": -1.0, "PBEsol": -2.0}, {"member": "ordered InGaZnO4", "r²SCAN": -13.0, "HSE06": -11.0, "PBEsol": -12.0}, {"member": "InAs", "r²SCAN": -2.0, "HSE06": -2.0, "PBEsol": -2.0}, {"member": "InP", "r²SCAN": -7.0, "HSE06": -6.0, "PBEsol": -6.0}, {"member": "InN", "r²SCAN": -9.0, "HSE06": -6.0, "PBEsol": -7.0}], "agreement": {"margin": 2.0, "all methods": {"on_each_member's_sign": {"agree": 3, "disagree": 0, "too_close_to_tell": 2}, "on_each_pair's_order": {"agree": 8, "disagree": 0, "too_close_to_tell": 2}}, "HSE06 against r²SCAN": {"on_each_member's_sign": {"agree": 3, "disagree": 0, "too_close_to_tell": 2}, "on_each_pair's_order": {"agree": 8, "disagree": 0, "too_close_to_tell": 2}, "mean_difference": 1.6, "mean_absolute_difference_as_percent_of_the_mean_size": 23.5, "mean_absolute_difference_in_changes_between_members_as_percent_of_their_mean_size": 25.0}, "PBEsol against r²SCAN": {"on_each_member's_sign": {"agree": 3, "disagree": 0, "too_close_to_tell": 2}, "on_each_pair's_order": {"agree": 8, "disagree": 0, "too_close_to_tell": 2}, "mean_difference": 1.0, "mean_absolute_difference_as_percent_of_the_mean_size": 14.7, "mean_absolute_difference_in_changes_between_members_as_percent_of_their_mean_size": 14.3}}}]}